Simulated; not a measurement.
{"formula": "Be2Sn2As3P", "space_group": "C2", "property": "point defect", "of": {"defect": "Pm on Sn's site"}, "method": {"name": "HSE06 supercell at one k-point, with the atoms held where r²SCAN left them after a search in PBEsol, and corrected for its size, with the 4f electrons of Pm held in the core, as many as Pm³⁺ has", "program": "VASP 6.6.1, with our DFT code for the band gap and the permittivities, and pydefect 0.10.1 for the correction", "known_error": "This sort of defect wasn't checked systematically, but donors' levels deeper than 0.1 eV were 0.3 eV from measured ones on average, and anion vacancies' 0.5 eV; any level at which the 4f shell of Pm gains or loses an electron is missing, and so is any charge that needs one."}, "notes": ["Charges from +1 to −1 were calculated, in a supercell of 48 atoms whose images lie 10.4 Å apart. There, at one mean-value k-point, away from Γ, VASP relaxed nine defect structures with PBEsol, and then, with r²SCAN, the best at each charge that the defect held. A relaxation stops, often at its first step in the second functional, once it is predicted to gain under 4 meV more in the first or 8 meV in the second, and that gain is counted. One that runs out of steps may have up to 50 meV left. The size correction (after Kumagai and Oba) uses a static permittivity of 12.8 to 13.1 by axis.", "Only the nearest neighbours are listed, so longer bonds may be left out.", "A shallow level's depth isn't the hybrid's own, since the model takes its mass and permittivity from the study in r²SCAN."], "caution": "Some of these results are doubtful; see the notes after them.", "structure": {"cell": {"a": 12.473, "b": 5.562, "c": 5.561, "beta": 116.28}, "sites": [["Be", "4c", 0.1214, 0, 0.3804], ["Sn", "4c", 0.1241, 0.4876, 0.87], ["As", "2a", 0, 0.7955, 0], ["As", "4c", 0.2499, 0.7439, 0.6952], ["P", "2b", 0, 0.1954, 0.5]], "relaxed_in": "r²SCAN", "starting_structure": "a calculated one from the Open Quantum Materials Database"}, "values": {"host_band_gap_eV": 1.36, "stable_charges": [0, -1], "transition_levels": [{"charges": "0/-1", "above_valence_band_eV": 0.03, "below_conduction_band_eV": 1.33, "kind": "shallow acceptor"}]}, "ground_state": {"method": "r²SCAN", "program": "our DFT code", "energy_above_hull_meV_per_atom": 3, "magnetic_order": "none"}, "notes_on_the_results": {"notes": ["VASP then ran HSE06 on two of the defect's structures and on the perfect cell, with the atoms held. Those are the states that were stable in r²SCAN or might become so, and the hybrid hasn't tested any other charge. The valence-band top is the perfect cell's highest level, moved by r²SCAN's step from its k-point to the true top, and the gap of 1.4 eV is HSE06's by our DFT code. These values leave out spin–orbit coupling, which narrows the ground state's gap by 0.09 eV.", "As the Fermi level rises through the gap, the defect's charge goes from 0 to −1. (0/−1) is shallow: no deeper state of its hole was found, and a hydrogen-like model with a calculated band mass of 0.34 free-electron masses binds it by roughly 0.028 eV. No positive state was found to be stable in the gap.", "Counting from the valence-band top, the study from r²SCAN's energies, in the same gap, has (0/−1) shallow, about 0.028 eV from the valence-band top by a hydrogen-like model.", "At a charge of −1, it has 1 P at 2.74 Å and 3 As at 2.81 Å, where Sn had 1 P at 2.54 Å and 3 As at 2.61 Å.", "In HSE06 some of the charge is in a band at a charge of 0, so that state is left out.", "At a charge of +1 at least one starting structure didn't settle, or rearranged the whole cell, and is left out. The 4f electrons of Pm are held in the core, so any band edge, level or trapping that they would bring is left out.", "These further numbers aren't settled. A state at a charge of 0 isn't counted, since some of the charge is in a band. If it is counted, then by HSE06's own states, at 0 and −1, (0/−1) lies 0.05 eV inside the valence band. The energy of so spread a hole depends on the cell. At its one k-point, the perfect crystal's highest filled level lies 0.36 eV below the valence-band top, and the hole gains up to 0.13 eV by exchange with itself.", "The remaining notes are on the crystal's structure and ground state.", "At its size, the gap in r²SCAN is typically 20 to 40% too narrow, by our tests, and can be under half the real one."]}, "run_times": {"this_property": ["Our DFT code, r²SCAN single point (8 atoms, 48 k-points): 5 s on 4 vCPUs (AMD EPYC 9R45).", "Our DFT code, HSE06 single point with band energies (8 atoms, 5×5×5 k-mesh, bands at 3 k-points): 2.9 min on 16 vCPUs (AMD EPYC).", "Our DFT code, r²SCAN single point with band energies (8 atoms, 135 k-points, bands at 4 k-points): 10 s on 4 vCPUs (Intel Xeon 6975P-C).", "Our DFT code, r²SCAN DFPT Γ-point phonons, permittivity and Born charges with their ground state (8 atoms, 128 k-points, 432-point k-mesh for the density and further k-points of its own for the field's response): 55 s on 16 vCPUs (AMD EPYC).", "pydefect, finite-size charge corrections, 9 runs: 2 to 4 s each on 4 vCPUs (AMD EPYC), summing to 21 s.", "Its runs, timed or not, include those on the perfect crystal, and the semilocal search for the defect's structures."]}}